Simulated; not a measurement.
{"material": "AuIn₂ on GaN(0001)", "family": "contacts to nitride semiconductors", "design": {"semiconductor": "GaN", "face": "(0001)", "contact": "AuIn2"}, "name": "AuIn₂ on GaN(0001)", "semiconductor": "GaN", "semiconductor_face": "(0001)", "contact": "AuIn2", "contact_structure": "relaxed from COD 9009001", "contact_space_group": "Fm-3m", "spin": "none, so any magnetic order is left out", "terminating_element": null, "segregated_element": null, "method": "Periodic cells of alternating semiconductor and contact, each with two interfaces and its own orientation of the contact, which takes the strain. The learned potential PET-MAD chose each cell's endings and arrangement. Our DFT code then relaxed all but the semiconductor's middle in r²SCAN (PAW, 480 eV). A barrier joins r²SCAN's Fermi level to the bulk's HSE06 band edges through the electrostatic potential in that middle, with spin–orbit coupling in the valence edge. It is the named face's, and the interface energy is the mean of that face's and the opposite one's. The interface energy is against the bulk semiconductor and the strained contact, whose strain energy is the learned potential's, at the chemical potentials given, which are in the middle of any range that is left free, and against the pure element for any added atoms. That with no reservoir has each cell at the potentials that favour it least, of those that the two crystals allow. A relaxation has settled once its forces are under 0.12 eV/Å and the next step promises under 0.03 eV, or once they are under 0.35 eV/Å and two steps have gained under 0.03 eV.", "check_against_measurements": {"summary": "This method failed its comparison with measurements on such contacts. Against published electron barriers of 13 contacts on GaN and AlN, it was 1.16 eV off (root mean square), though studies of n-type and p-type layers differ by more than that among themselves. Within one study, the difference between two contacts was 1.00 eV off, which is worse than the 0.42 eV of predicting none. AlGaN₂, BN, most compounds and interface energies are unchecked. That comparison came before the search was made to favour stoichiometric faces, and a rerun of most of its cases was still worse than predicting none. The calculated gaps of GaN and AlN are 3.15 and 5.61 eV, against a measured 3.43 (Liu et al., MRS Proceedings) and 6.02 (Physical Review B 82, 075208, 2010). So these values are this method's, and aren't known to be a real contact's.", "properties": {}}, "notes": ["with one cell, the barrier is that of the arrangement found, and another search could give a different one", "on this polar face the barrier is rough, as the potential's slope in the semiconductor's middle is followed in a straight line to the face", "every interface is clean and at 0 K; the search lets the outer 3 to 4 Å of each crystal mix, which for a reactive metal can take up most or all of the contact, as that may be only 11 Å thick", "the search is short and can miss the lowest arrangement, and the barriers have no image lowering or band bending", "the k-mesh is shifted to leave out the zone's centre, so states at a band's very edge aren't sampled; a negative barrier means that the Fermi level lies in the band, and its size is rough", "VASP supplied the band edges' small steps from the k-mesh to the true extrema, and the spin–orbit shift", "in choosing the cells, any more or less N than a stoichiometric face has was priced at whichever end of the semiconductor's range of chemical potentials favours it least", "the search could add or remove outer atoms, so the element that meets the contact needn't be the one that usually ends this face"], "electron_barrier_eV": 0.54, "hole_barrier_eV": 2.61, "hse06_band_gap_eV": 3.15, "interface_energy_J_per_m2": 1.57, "interface_energy_with_no_reservoir_J_per_m2": 1.69, "values_are": "means over the cells", "cells_without_a_result": 0, "barrier_standard_error_eV": 0.27, "barrier_standard_error_is": "from the 0.27 eV by which such a contact's cells usually scatter", "chemical_potentials_against_the_elements_eV": {"Ga": -0.65, "N": -0.65, "Au": -0.47, "In": -0.23}, "cells": [{"contact_face": "(111)", "contact_strains_percent": [4.8, 4.8], "area_angstrom2": 61.6, "formula": "Au13Ga63In22N63", "electron_barrier_eV": 0.54, "hole_barrier_eV": 2.61, "interface_energy_J_per_m2": 1.57, "rough_electron_barrier_at_the_opposite_face_eV": 2.05, "k_mesh": [4, 4, 1], "largest_force_eV_per_angstrom": 0.074, "relaxation_settled": true, "thickest_mixed_layer_angstrom": 0.0, "contact_atoms": 35, "contact_atoms_over_3.6_angstrom_from_the_semiconductors": 22, "structure_from_the_learned_potential": {"lattice_angstrom": [[-1.594, 8.284, 0.0], [-6.377, -5.523, 0.0], [-4.583, 2.298, 37.287]], "species": ["In", "Au", "Au", "Au", "In", "In", "In", "In", "N", "N", "N", "N", "N", "N", "N", "Ga", "Ga", "Ga", "Ga", "Ga", "Ga", "Ga", "N", "N", "N", "N", "N", "N", "N", "Ga", "Ga", "Ga", "Ga", "Ga", "Ga", "Ga", "N", "N", "N", "N", "N", "N", "N", "Ga", "Ga", "Ga", "Ga", "Ga", "Ga", "Ga", "N", "N", "N", "N", "N", "N", "N", "Ga", "Ga", "Ga", "Ga", "Ga", "Ga", "Ga", "N", "N", "N", "N", "N", "N", "N", "Ga", "Ga", "Ga", "Ga", "Ga", "Ga", "Ga", "N", "N", "N", "N", "N", "N", "N", "Ga", "Ga", "Ga", "Ga", "Ga", "Ga", "Ga", "N", "N", "N", "N", "N", "N", "N", "Ga", "Ga", "Ga", "Ga", "Ga", "Ga", "Ga", "Ga", "N", "N", "N", "N", "N", "N", "N", "Ga", "Ga", "Ga", "Ga", "Ga", "Ga", "Ga", "Ga", "Ga", "N", "N", "N", "N", "N", "N", "N", "Ga", "Ga", "Ga", "Ga", "In", "Au", "Au", "Au", "Au", "In", "In", "In", "In", "In", "In", "In", "Au", "Au", "Au", "In", "In", "In", "In", "In", "In", "Au", "Au", "Au", "In", "In", "In"], "cartesian_positions_angstrom": [[-1.592, 4.608, -14.124], [-5.961, 0.463, -12.961], [-3.798, 5.649, -12.965], [-1.4, 2.172, -12.968], [-3.184, -0.001, -12.799], [-4.463, 2.904, -12.794], [-5.064, -2.567, -12.796], [-1.618, 7.948, -12.795], [-6.335, 0.029, -10.735], [-1.585, 2.714, -10.737], [-3.23, 5.541, -10.737], [-4.756, 2.785, -10.626], [-7.96, 2.729, -10.626], [-4.812, -2.752, -10.626], [-3.185, 0.001, -10.603], [-1.591, 4.602, -10.22], [-6.348, 1.839, -10.037], [-4.79, 4.627, -10.037], [-6.389, -3.702, -10.037], [-4.792, -0.906, -10.02], [-3.165, 1.846, -10.02], [-1.597, -0.938, -10.021], [-1.592, 4.602, -8.185], [-6.369, 1.841, -8.082], [-4.783, 4.608, -8.082], [-6.378, -3.686, -8.082], [-3.18, 1.845, -8.073], [-4.787, -0.917, -8.073], [-1.591, -0.928, -8.073], [-6.394, -0.005, -7.476], [-1.587, 2.782, -7.476], [-3.172, 5.51, -7.476], [-7.968, 2.759, -7.456], [-4.778, 2.765, -7.456], [-4.784, -2.76, -7.456], [-3.186, 0.001, -7.453], [-4.781, -2.761, -5.5], [-6.383, -0.002, -5.514], [-3.187, 0.0, -5.498], [-4.781, 2.761, -5.501], [0.001, -0.0, -5.501], [-1.591, 2.769, -5.513], [-3.182, 5.517, -5.514], [-6.377, -3.68, -4.873], [-1.593, 4.602, -4.868], [-4.785, -0.918, -4.874], [-6.376, 1.839, -4.873], [-1.592, -0.924, -4.873], [-3.184, 1.844, -4.873], [-4.779, 4.603, -4.873], [-6.377, -3.682, -2.917], [-1.594, 4.602, -2.917], [-4.783, -0.92, -2.917], [-6.377, 1.841, -2.917], [-1.594, -0.92, -2.917], [-3.188, 1.841, -2.917], [-4.783, 4.602, -2.917], [-4.783, -2.761, -2.277], [-6.377, 0.0, -2.277], [-3.188, 0.0, -2.277], [-4.783, 2.761, -2.277], [0.0, 0.0, -2.277], [-1.594, 2.761, -2.277], [-3.188, 5.522, -2.277], [-4.783, -2.761, -0.32], [-6.377, 0.0, -0.32], [-3.188, 0.0, -0.32], [-4.783, 2.761, -0.32], [0.0, 0.0, -0.32], [-1.594, 2.761, -0.32], [-3.188, 5.522, -0.32], [-6.377, -3.682, 0.32], [-1.594, 4.602, 0.32], [-4.783, -0.92, 0.32], [-6.377, 1.841, 0.32], [-1.594, -0.92, 0.32], [-3.188, 1.841, 0.32], [-4.783, 4.602, 0.32], [-6.377, -3.682, 2.277], [-1.594, 4.602, 2.277], [-4.783, -0.92, 2.277], [-6.377, 1.841, 2.277], [-1.594, -0.92, 2.277], [-3.188, 1.841, 2.277], [-4.783, 4.602, 2.277], [-4.783, -2.761, 2.917], [-6.377, 0.0, 2.917], [-3.188, 0.0, 2.917], [-4.783, 2.761, 2.917], [0.0, 0.0, 2.917], [-1.594, 2.761, 2.917], [-3.188, 5.522, 2.917], [-4.778, -2.767, 4.886], [-6.384, -0.001, 4.88], [-3.189, 0.001, 4.881], [-4.78, 2.763, 4.877], [-0.003, -0.002, 4.884], [-1.596, 2.768, 4.882], [-3.191, 5.516, 4.873], [-6.381, -3.678, 5.493], [-1.603, 4.609, 5.514], [-4.788, -0.92, 5.493], [-6.369, 1.842, 5.495], [-1.599, -0.936, 5.494], [-3.189, 1.845, 5.5], [-4.772, 4.597, 5.514], [-1.611, 2.784, 8.081], [-6.366, 1.844, 7.462], [-1.603, -0.949, 7.458], [-4.793, -0.921, 7.459], [-4.761, 4.592, 7.491], [-6.388, -3.678, 7.473], [-3.191, 1.85, 7.469], [-1.616, 4.617, 7.488], [-1.606, 8.263, 8.018], [-4.781, 2.758, 8.126], [-6.391, 0.004, 8.079], [-3.184, 0.001, 8.043], [-4.763, -2.768, 8.043], [-3.196, 5.525, 8.184], [-6.376, -3.694, 10.412], [-3.159, 1.782, 10.72], [-1.57, 4.628, 10.858], [-1.618, 8.271, 9.985], [-6.4, 0.014, 10.041], [-4.771, 2.74, 10.116], [-4.768, -2.788, 10.023], [-3.186, -0.01, 9.983], [-3.204, 5.534, 10.204], [-1.596, 2.785, 10.083], [-6.397, 1.844, 10.685], [-1.613, -0.871, 10.773], [-4.809, 4.579, 10.862], [-4.792, -0.917, 10.587], [-3.062, 3.001, 13.276], [-7.523, 2.257, 12.944], [-2.253, 0.376, 13.135], [-7.396, -0.736, 13.429], [-5.404, 4.382, 13.416], [-4.608, -1.237, 13.17], [-5.421, 1.407, 14.442], [-6.515, -3.46, 14.288], [-3.319, 6.151, 14.289], [-2.514, 0.509, 16.124], [-5.594, 4.221, 16.267], [-7.234, -0.544, 16.272], [-5.118, 1.453, 17.238], [-6.744, -3.27, 17.136], [-3.467, 6.022, 17.138], [-7.771, 2.314, 17.839], [-2.982, 3.237, 17.933], [-4.573, -1.349, 17.746], [-5.083, 1.349, 20.045], [-6.715, -3.194, 19.974], [-3.548, 5.974, 19.981], [-7.768, 2.295, 20.636], [-2.995, 3.223, 20.764], [-4.585, -1.403, 20.476], [-2.319, 0.527, 21.661], [-5.662, 4.007, 21.647], [-7.367, -0.392, 21.655]]}, "structure_relaxed_in_r2scan": {"lattice_angstrom": [[-1.594, 8.284, 0.0], [-6.377, -5.523, 0.0], [-4.573, 2.313, 37.255]], "species": ["In", "Au", "Au", "Au", "In", "In", "In", "In", "N", "N", "N", "N", "N", "N", "N", "Ga", "Ga", "Ga", "Ga", "Ga", "Ga", "Ga", "N", "N", "N", "N", "N", "N", "N", "Ga", "Ga", "Ga", "Ga", "Ga", "Ga", "Ga", "N", "N", "N", "N", "N", "N", "N", "Ga", "Ga", "Ga", "Ga", "Ga", "Ga", "Ga", "N", "N", "N", "N", "N", "N", "N", "Ga", "Ga", "Ga", "Ga", "Ga", "Ga", "Ga", "N", "N", "N", "N", "N", "N", "N", "Ga", "Ga", "Ga", "Ga", "Ga", "Ga", "Ga", "N", "N", "N", "N", "N", "N", "N", "Ga", "Ga", "Ga", "Ga", "Ga", "Ga", "Ga", "N", "N", "N", "N", "N", "N", "N", "Ga", "Ga", "Ga", "Ga", "Ga", "Ga", "Ga", "Ga", "N", "N", "N", "N", "N", "N", "N", "Ga", "Ga", "Ga", "Ga", "Ga", "Ga", "Ga", "Ga", "Ga", "N", "N", "N", "N", "N", "N", "N", "Ga", "Ga", "Ga", "Ga", "In", "Au", "Au", "Au", "Au", "In", "In", "In", "In", "In", "In", "In", "Au", "Au", "Au", "In", "In", "In", "In", "In", "In", "Au", "Au", "Au", "In", "In", "In"], "cartesian_positions_angstrom": [[-1.558, 4.555, -14.089], [-5.949, 0.446, -12.941], [-3.766, 5.655, -12.942], [-1.364, 2.131, -12.926], [-3.171, 0.011, -12.822], [-4.557, 2.94, -12.8], [-5.059, -2.469, -12.786], [-1.664, 7.846, -12.784], [-6.345, 0.027, -10.715], [-1.591, 2.724, -10.726], [-3.221, 5.541, -10.718], [-4.768, 2.79, -10.636], [-7.965, 2.729, -10.641], [-4.813, -2.748, -10.638], [-3.192, 0.004, -10.618], [-1.593, 4.603, -10.201], [-6.356, 1.838, -10.035], [-4.79, 4.63, -10.04], [-6.393, -3.698, -10.047], [-4.795, -0.9, -10.018], [-3.174, 1.85, -10.033], [-1.604, -0.934, -10.02], [-1.594, 4.602, -8.171], [-6.371, 1.842, -8.079], [-4.786, 4.61, -8.082], [-6.379, -3.687, -8.087], [-3.184, 1.845, -8.077], [-4.786, -0.917, -8.068], [-1.595, -0.924, -8.07], [-6.394, -0.005, -7.474], [-1.59, 2.777, -7.478], [-3.175, 5.511, -7.475], [-7.969, 2.76, -7.456], [-4.78, 2.766, -7.458], [-4.787, -2.761, -7.456], [-3.188, 0.003, -7.451], [-4.783, -2.762, -5.499], [-6.383, -0.001, -5.51], [-3.188, 0.001, -5.496], [-4.782, 2.762, -5.5], [0.0, 0.0, -5.499], [-1.592, 2.767, -5.512], [-3.184, 5.518, -5.511], [-6.378, -3.68, -4.875], [-1.594, 4.602, -4.872], [-4.786, -0.919, -4.876], [-6.377, 1.84, -4.876], [-1.593, -0.924, -4.876], [-3.185, 1.844, -4.876], [-4.781, 4.603, -4.876], [-6.377, -3.682, -2.917], [-1.594, 4.602, -2.917], [-4.783, -0.92, -2.917], [-6.377, 1.841, -2.917], [-1.594, -0.92, -2.917], [-3.188, 1.841, -2.917], [-4.783, 4.602, -2.917], [-4.783, -2.761, -2.277], [-6.377, 0.0, -2.277], [-3.188, 0.0, -2.277], [-4.783, 2.761, -2.277], [0.0, 0.0, -2.277], [-1.594, 2.761, -2.277], [-3.188, 5.522, -2.277], [-4.783, -2.761, -0.32], [-6.377, 0.0, -0.32], [-3.188, 0.0, -0.32], [-4.783, 2.761, -0.32], [0.0, 0.0, -0.32], [-1.594, 2.761, -0.32], [-3.188, 5.522, -0.32], [-6.377, -3.682, 0.32], [-1.594, 4.602, 0.32], [-4.783, -0.92, 0.32], [-6.377, 1.841, 0.32], [-1.594, -0.92, 0.32], [-3.188, 1.841, 0.32], [-4.783, 4.602, 0.32], [-6.377, -3.682, 2.277], [-1.594, 4.602, 2.277], [-4.783, -0.92, 2.277], [-6.377, 1.841, 2.277], [-1.594, -0.92, 2.277], [-3.188, 1.841, 2.277], [-4.783, 4.602, 2.277], [-4.783, -2.761, 2.917], [-6.377, 0.0, 2.917], [-3.188, 0.0, 2.917], [-4.783, 2.761, 2.917], [0.0, 0.0, 2.917], [-1.594, 2.761, 2.917], [-3.188, 5.522, 2.917], [-4.782, -2.767, 4.884], [-6.388, 0.0, 4.88], [-3.193, 0.002, 4.88], [-4.785, 2.764, 4.877], [-0.006, -0.001, 4.883], [-1.599, 2.769, 4.881], [-3.195, 5.518, 4.874], [-6.386, -3.678, 5.499], [-1.608, 4.609, 5.516], [-4.792, -0.92, 5.494], [-6.374, 1.842, 5.499], [-1.603, -0.933, 5.497], [-3.193, 1.847, 5.502], [-4.777, 4.598, 5.518], [-1.619, 2.783, 8.094], [-6.374, 1.844, 7.46], [-1.609, -0.944, 7.455], [-4.8, -0.92, 7.45], [-4.771, 4.594, 7.49], [-6.395, -3.675, 7.47], [-3.197, 1.852, 7.463], [-1.624, 4.619, 7.487], [-1.612, 8.265, 8.033], [-4.786, 2.755, 8.133], [-6.394, 0.003, 8.088], [-3.194, 0.002, 8.053], [-4.772, -2.763, 8.058], [-3.206, 5.53, 8.187], [-6.379, -3.688, 10.451], [-3.164, 1.774, 10.746], [-1.585, 4.636, 10.848], [-1.622, 8.277, 9.996], [-6.401, 0.013, 10.043], [-4.779, 2.734, 10.114], [-4.779, -2.776, 10.024], [-3.199, -0.009, 9.98], [-3.218, 5.543, 10.19], [-1.604, 2.786, 10.086], [-6.407, 1.844, 10.68], [-1.628, -0.862, 10.794], [-4.823, 4.579, 10.864], [-4.794, -0.914, 10.629], [-3.099, 3.074, 13.267], [-7.587, 2.231, 12.952], [-2.285, 0.432, 13.104], [-7.412, -0.672, 13.382], [-5.498, 4.368, 13.366], [-4.609, -1.216, 13.231], [-5.403, 1.422, 14.439], [-6.568, -3.401, 14.278], [-3.39, 6.153, 14.366], [-2.51, 0.515, 16.087], [-5.572, 4.184, 16.208], [-7.181, -0.588, 16.222], [-5.133, 1.45, 17.203], [-6.711, -3.31, 17.111], [-3.454, 5.945, 17.196], [-7.788, 2.291, 17.92], [-2.959, 3.168, 17.946], [-4.565, -1.346, 17.769], [-4.998, 1.37, 19.992], [-6.606, -3.23, 19.946], [-3.451, 5.948, 20.005], [-7.664, 2.312, 20.729], [-2.863, 3.188, 20.774], [-4.508, -1.408, 20.496], [-2.269, 0.467, 21.627], [-5.542, 4.011, 21.659], [-7.298, -0.383, 21.644]]}}], "notes_on_the_results": {"notes": ["the search could add or remove atoms at the chemical potentials given, as if from a reservoir, and the interface energy includes what that gained; had the two crystals been their only source, with pure elements left over, the same cells would give 1.69 J/m², or less if those elements reacted in turn"]}, "run_times": ["structure search with the learned potential PET-MAD (161 atoms): 717 s on 16 vCPUs (AMD EPYC).", "r²SCAN relaxation in our DFT code (161 atoms): 225 s on 16 vCPUs (AMD EPYC).", "r²SCAN single point in our DFT code (161 atoms): 695 s on 16 vCPUs (AMD EPYC)."]}